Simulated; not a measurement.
{"step": "Si–H + NH₃ → Si–NH₂ + H₂", "site": "a dangling bond on Si, backed by two C and one N", "place": "0.6 Å into the 4H-SiC from interface 1, 4H-SiC(11-20) under nitrided SiO₂", "stack": "nitrided SiO₂ on 4H-SiC(11-20)", "series": ["a molecule that takes the H off one passivated site (at H162, a dangling bond on Si, backed by two C and one N) in a stack of nitrided SiO₂ on 4H-SiC(11-20), by the molecule"], "model": "The clean cell has 251 atoms and is 10.7 × 10.1 Å in the plane. It repeats 15 Å of 4H-SiC and 12 Å of amorphous SiO₂, with no vacuum. In the plane the 4H-SiC has r²SCAN's lattice constant (a = 3.078 Å). The film is one small, fully bonded network of about 2.3 g/cm³, which stands in for the glass. Each face has seven Si–O and one C–Si bonds to the film, with six threefold N atoms in place of C. The cell is one of 48 networks that were annealed by switching bonds under a model of springs, with four H atoms on chosen sorts of site. The learned potential PET-MAD relaxed the lowest, and r²SCAN chose among eight for a low energy, a clean gap, a small field in the channel and a usual density. The cell was aged until 47 anneals and pushes with PET-MAD proposed nothing that r²SCAN put 0.01 eV lower. r²SCAN then relaxed its atoms and its period. A real interface has many local structures, and this is only one.", "method": "Plane-wave PAW DFT in our DFT code, with waves that fade out about a cutoff of 510 eV and end at 561, the one k-point (¼, ¼, ¼) and 0.01 eV of Gaussian smearing. A model of springs sketched routes for this step, with its possible partners and the sides from which they meet. A learned potential followed those, and proposed 3 routes. The meta-GGA r²SCAN took a single point at each one's top, and relaxed the ends of each, with all atoms free in a fixed lattice. It ran a climbing-image nudged elastic band of five inner images on 2 of them, and the one with about the lowest top is given, with a preference for the named bonds and for low ends. The screened hybrid HSE06 then relaxed that route's ends and band again. The values in the double range-separated hybrid HISS are single points on HSE06's structures. The values in r²SCAN+rVV10 and the GGA RPBE are single points on r²SCAN's structures. The periodic images of each stage's fitted dipole are removed by this study's own model of layered dielectrics. Every functional's start, top and end were solved with a search for lower electronic states. This is one step at one site of one model, and another mechanism can be lower. The energies have no vibrations, tunnelling or temperature.", "known_errors": "Against 10 measured activation energies of H₂'s reaction with dangling bonds and of the H's loss, with zero-point terms, HSE06 was 0.35 eV off on average (16% of their size). That missed our marks, but beat predicting no change between like cases. The others' mean misses were: HISS 0.36 eV (17%), r²SCAN 0.39 eV (18%). At the Si and Ge of a channel, its barriers counted from H₂ in the gas were on average 0.33 eV too low (21%), and its energies to free an H atom 0.48 eV too high (18%). Some of the measured barriers count from H₂ dissolved in the oxide, which could move that first error by 0.1 eV (6%) either way. Those are all in Si, SiGe, SiC or SiO₂, and no other material's, passivant's or step's energy was checked. In 162 cases drawn at random, a wider search from another seed found a top over 0.1 eV lower in r²SCAN for 11, by up to 1.05 eV (65% of its barrier). In 124 cases, VASP's r²SCAN barrier on the same structures differed by 0.01 eV on average (0.9%).", "notes": ["In HSE06 and r²SCAN the step between the relaxed ends differs from its name, as Si157–N253 is bonded at both ends."], "conventions": "The reaction energy is the end's less the start's. Each is this route's own local minimum, with the reactants or the products side by side, and their lowest form can lie well under it. Atoms keep their numbers in the clean stack, but for added ones and the site's own H, which follow those, and z runs across the layers. Each near atom is given in one periodic image, so a bond may cross the cell's edge. An IAO charge is an atom's charge in our DFT code's intrinsic atomic orbitals.", "bonds_in_HSE06": {"broken": ["Si157–H252", "N253–H256"], "formed": ["H252–H256"]}, "barrier_eV": {"HSE06": 0.84, "HISS": 0.92, "r²SCAN": 0.87, "r²SCAN+rVV10": 0.87, "RPBE": 0.81}, "reverse_barrier_eV": {"HSE06": 1.42, "HISS": 1.58, "r²SCAN": 1.56, "r²SCAN+rVV10": 1.55, "RPBE": 1.39}, "reaction_energy_eV": {"HSE06": -0.58, "HISS": -0.66, "r²SCAN": -0.69, "r²SCAN+rVV10": -0.68, "RPBE": -0.58}, "eV over the neutral passivated site alone and NH₃ in the gas": {"start": {"HSE06": 0.92, "HISS": 0.88, "r²SCAN": 0.7, "r²SCAN+rVV10": 0.42, "RPBE": 1.54}, "top": {"HSE06": 1.76, "HISS": 1.79, "r²SCAN": 1.57, "r²SCAN+rVV10": 1.29, "RPBE": 2.35}, "end": {"HSE06": 0.34, "HISS": 0.22, "r²SCAN": 0.01, "r²SCAN+rVV10": -0.27, "RPBE": 0.96}}, "agreement_of_the_functionals": {"spread_of_the_barrier": "0.11 eV, or 13% of HSE06's barrier", "all_give_the_reaction_energy_one_sign": true}, "paths": {"HSE06": {"distance_along_it_angstrom": [0.0, 2.24, 4.35, 6.12, 7.79, 10.07, 12.09], "uncorrected_energy_eV": [0.0, 0.49, 0.84, 0.57, -0.18, -0.45, -0.6], "lengths_angstrom": {"Si157–H252": [1.51, 1.48, 1.97, 2.78, 3.38, 3.44, 3.71], "Si157–N253": [1.99, 2.14, 1.89, 1.83, 1.67, 1.67, 1.69], "H252–H256": [3.16, 2.59, 1.99, 1.32, 0.74, 0.74, 0.74], "N253–H256": [1.01, 1.01, 1.02, 1.05, 2.13, 2.73, 2.93]}}, "r²SCAN": {"distance_along_it_angstrom": [0.0, 3.64, 5.42, 7.29, 10.01, 11.7, 12.5], "uncorrected_energy_eV": [0.0, 0.87, 0.54, -0.26, -0.6, -0.69, -0.7], "lengths_angstrom": {"Si157–H252": [1.5, 1.96, 2.79, 3.36, 3.57, 4.17, 3.73], "Si157–N253": [2.01, 1.89, 1.83, 1.67, 1.68, 1.68, 1.69], "H252–H256": [3.16, 1.98, 1.27, 0.74, 0.74, 0.73, 0.74], "N253–H256": [1.01, 1.02, 1.07, 2.27, 2.81, 2.72, 2.95]}}}, "hydrogen's_vibrations_in_r²SCAN": {"moving_atoms_with_all_others_held": ["H252", "H256"], "harmonic_modes_per_cm": {"start": [685, 984, 1230, 1289, 2068, 3440], "top": [797, 1085, 1182, 1289, 1955, 3327], "end": [294, 371, 447, 561, 662, 4477]}, "note": "The top's unstable mode needs atoms that are held here, so it isn't among these, and the top's zero-point term keeps a mode too many.", "zero_point_energy_to_add_eV": {"barrier": {"H": -0.004, "D": -0.003}, "reverse_barrier": {"H": 0.175, "D": 0.124}, "reaction_energy": {"H": -0.179, "D": -0.127}}}, "rates": {"about": "Estimates as (kT/h) exp(−barrier/kT), with any zero-point term above, and with no entropy or tunnelling. They are for atoms that already lie as at that end, so the supply of a reactant isn't in them. A barrier under 0.15 eV has none, nor has a path with no top between its ends, or an end that is held or that lies over a dip. The isotope ratio is from the harmonic partition functions of the modes above. An error of 0.1 eV is a factor of 18 at 125 °C, and of 6 at 400 °C.", "forward at 125 °C": {"log10_per_second": {"HSE06": 2.3, "HISS": 1.3, "r²SCAN": 2.0, "r²SCAN+rVV10": 2.0, "RPBE": 2.7}, "spread_in_decades": 1.4, "rate_over_that_with_D_for_every_moving_H": 1.1}, "forward at 400 °C": {"log10_per_second": {"HSE06": 6.9, "HISS": 6.3, "r²SCAN": 6.7, "r²SCAN+rVV10": 6.7, "RPBE": 7.1}, "spread_in_decades": 0.8, "rate_over_that_with_D_for_every_moving_H": 1.0}, "reverse at 125 °C": {"log10_per_second": {"HSE06": -7.3, "HISS": -9.3, "r²SCAN": -9.0, "r²SCAN+rVV10": -8.9, "RPBE": -6.9}, "spread_in_decades": 2.4, "rate_over_that_with_D_for_every_moving_H": 0.4}, "reverse at 400 °C": {"log10_per_second": {"HSE06": 1.2, "HISS": 0.0, "r²SCAN": 0.2, "r²SCAN+rVV10": 0.2, "RPBE": 1.4}, "spread_in_decades": 1.4, "rate_over_that_with_D_for_every_moving_H": 0.8}}, "electrons_in_HSE06": {"gap of 4H-SiC, eV": 3.13, "start": {"iao_charges": {"H252": -0.21, "N253": -0.7, "H254": 0.32, "H255": 0.33, "H256": 0.32, "Si157": 1.07}, "localised orbitals over the valence edge of 4H-SiC": [{"eV": -0.15, "spin": "both", "filling": 1.0, "largest_shares": {"C144": 0.14, "H252": 0.13, "N156": 0.06, "N148": 0.05}}]}, "top": {"iao_charges": {"H252": -0.3, "N253": -0.68, "H254": 0.34, "H255": 0.33, "H256": 0.35, "Si157": 1.25}}, "end": {"iao_charges": {"H252": 0.02, "N253": -0.92, "H254": 0.3, "H255": 0.31, "H256": -0.02, "Si157": 1.3}}}, "ends_in_HSE06": {"start": [{"atom": "H252", "bonds_angstrom": {"Si157": 1.505}}, {"atom": "N253", "bonds_angstrom": {"H256": 1.011, "H255": 1.014, "H254": 1.015, "Si157": 1.99}, "bond_angles_degrees": [105.7, 106.1, 107.1, 107.9, 109.7, 119.5]}, {"atom": "H254", "bonds_angstrom": {"N253": 1.015}}, {"atom": "H255", "bonds_angstrom": {"N253": 1.014}}, {"atom": "H256", "bonds_angstrom": {"N253": 1.011}}, {"atom": "Si157", "bonds_angstrom": {"H252": 1.505, "N148": 1.862, "C158": 1.92, "C144": 1.958, "N253": 1.99}}], "end": [{"atom": "H252", "bonds_angstrom": {"H256": 0.738}}, {"atom": "N253", "bonds_angstrom": {"H255": 1.006, "H254": 1.008, "Si157": 1.689}, "bond_angles_degrees": [110.0, 117.0, 117.7]}, {"atom": "H254", "bonds_angstrom": {"N253": 1.008}}, {"atom": "H255", "bonds_angstrom": {"N253": 1.006}}, {"atom": "H256", "bonds_angstrom": {"H252": 0.738}}, {"atom": "Si157", "bonds_angstrom": {"N253": 1.689, "N148": 1.762, "C158": 1.895, "C144": 1.9}, "bond_angles_degrees": [101.9, 106.6, 107.1, 110.5, 114.2, 116.6]}]}, "near_atoms_in_HSE06_angstrom": {"start": {"H256": [1.16, -0.02, -0.1], "N253": [0.2, -0.02, -0.42], "H254": [-0.19, -0.93, -0.21], "H255": [-0.34, 0.64, 0.13], "H252": [-1.55, 0.19, -1.72], "Si157": [-0.19, 0.32, -2.34], "O231": [2.19, -1.06, 1.25], "O194": [0.55, 2.67, 0.45], "O244": [1.32, 1.08, 2.42], "O228": [-2.61, -1.07, 0.82], "N148": [1.46, -0.47, -2.67], "Si184": [2.66, 0.23, 2.1], "C158": [-0.03, 2.23, -2.41], "O220": [-2.58, 1.51, 1.23], "Si147": [1.56, -2.2, -2.43], "Si185": [0.9, 2.59, 2.03], "Si174": [0.96, 3.08, -1.08], "Si186": [2.21, -2.59, 0.76], "O230": [2.05, -2.58, -0.86], "O224": [-1.25, -3.18, 0.63], "O199": [-0.76, -1.94, 2.98], "O243": [-2.57, 2.54, -1.17], "Si183": [-3.19, 0.1, 1.74], "Si188": [-2.65, -2.54, 0.2], "O227": [3.57, 1.13, 1.12], "O198": [-2.71, -2.44, -1.37], "C144": [-0.99, -0.35, -4.0], "N160": [-0.03, -2.95, -2.63], "Si151": [-1.78, 2.93, -2.52], "O238": [-0.36, 3.04, 2.95], "O217": [-2.71, -0.11, 3.24], "Si175": [-1.82, -1.24, 4.0], "N156": [-3.83, -0.34, -2.75], "Si129": [2.48, 0.24, -3.95], "Si137": [-2.76, 0.29, -4.0]}, "top, those over 0.1 Å from the start": {"H256": [0.0, 0.0, 0.0], "N253": [-0.71, 0.27, -0.68], "H254": [-1.44, -0.44, -0.62], "H255": [-1.12, 1.15, -0.39], "H252": [0.28, -1.39, -1.39], "Si157": [0.09, 0.29, -2.39], "O231": [1.96, -1.01, 1.18], "O228": [-2.71, -1.09, 0.87], "N148": [1.69, -0.33, -2.65], "Si184": [2.54, 0.21, 2.06], "Si147": [1.41, -2.08, -2.23], "O230": [2.16, -2.69, -0.84], "O224": [-1.33, -3.22, 0.69], "C144": [-0.96, -0.36, -3.84], "N160": [-0.03, -3.07, -2.7], "Si129": [2.6, 0.3, -3.99]}, "end, those over 0.1 Å from the start": {"H256": [-0.54, 0.15, 1.95], "N253": [-0.59, -0.21, -0.96], "H254": [-0.71, -1.2, -0.84], "H255": [-1.37, 0.29, -0.57], "H252": [-0.46, 0.09, 1.22], "Si157": [0.0, 0.32, -2.45], "O231": [2.05, -1.0, 1.24], "O244": [1.42, 1.17, 2.57], "O228": [-2.77, -1.09, 0.83], "N148": [1.57, -0.46, -2.68], "O199": [-0.8, -1.99, 3.05]}}, "other_routes_in_r²SCAN": ["Its top lies 2.72 eV over the given one's."], "in_a_second_code_eV": {"about": "r²SCAN single points on the same structures, over the start and uncorrected.", "VASP 6.6.1": {"top": 0.87, "end": -0.71}, "our DFT code": {"top": 0.87, "end": -0.7}}, "run_times": ["r²SCAN relaxation in our DFT code (251 atoms): 35 s on 16 vCPUs (AMD EPYC).", "r²SCAN single point with a search for lower states in our DFT code (251 atoms): 76 s on 16 vCPUs (AMD EPYC).", "searches for saddles and their ends with a learned potential, and not DFT (255 atoms): 145 s on one shared H100.", "r²SCAN single point in our DFT code, 3 runs (255 atoms): 32 to 69 s each on 16 vCPUs (AMD EPYC, Intel Xeon).", "r²SCAN relaxation of a reaction's end in our DFT code, 6 runs (255 atoms): 88 to 196 s each on 16 vCPUs (AMD EPYC, AMD EPYC 9755, Intel Xeon).", "r²SCAN elastic band in our DFT code, 2 runs (255 atoms): 1,198 to 2,691 s each on 16 vCPUs (AMD EPYC, Intel Xeon).", "r²SCAN single point with a search for lower states in our DFT code, 3 runs (255 atoms): 14 s each on one H100.", "HSE06 relaxation in our DFT code (251 atoms): 246 s on 16 vCPUs (AMD EPYC).", "HSE06 single point with a search for lower states in our DFT code (251 atoms): 25 s on one H200.", "HSE06 relaxation of a reaction's end in our DFT code, 2 runs (255 atoms): 20 to 32 s each on one H100.", "HSE06 elastic band in our DFT code (255 atoms): 147 s on one H100.", "HSE06 single point with a search for lower states in our DFT code, 3 runs (255 atoms): 27 to 45 s each on one H100.", "HISS single point with a search for lower states in our DFT code, 3 runs (255 atoms): 41 to 83 s each on one H100.", "HISS single point with a search for lower states in our DFT code (251 atoms): 45 s on one H200.", "RPBE single point with a search for lower states in our DFT code, 3 runs (255 atoms): 10 to 23 s each on one H100.", "RPBE single point with a search for lower states in our DFT code (251 atoms): 72 s on 16 vCPUs (AMD EPYC).", "r²SCAN+rVV10 single point with a search for lower states in our DFT code, 3 runs (255 atoms): 15 to 26 s each on one H100.", "r²SCAN+rVV10 single point with a search for lower states in our DFT code (251 atoms): 129 s on 16 vCPUs (AMD EPYC).", "r²SCAN displacements of hydrogen in our DFT code, 3 runs (255 atoms): 204 to 311 s each on 16 vCPUs (AMD EPYC, Intel Xeon)."]}